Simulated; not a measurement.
{"formula": "Pd5Pt", "space_group": "Cmmm", "property": "magnetic ground state among collinear orders", "method": {"name": "r²SCAN", "program": "dft", "known_error": "On metals with no moment on V to Ni or in an f shell in our tests, it told rightly whether a magnet has a net moment or is an antiferromagnet in 4 of 7, gave moments to 7 of 18 that have no magnetic order, and made weak magnets' moments several times too large. Its competing phases and elements may have used any of our builds. Put on one zero, their energies agreed within 0.13 meV per atom in nine of ten, but about one magnetic run in fifty ended in another state."}, "notes": ["The moments are spins alone, and a site's is that within a sphere whose radius is about 0.4 of its atom's shortest bond.", "A label such as Pd1 counts that element's sites, in the structure's order.", "The values with spin–orbit coupling rest on a further run, with no atom moved and the spins started along c. All the others leave it out.", "The magnetic orders were compared without spin–orbit coupling, which is strong on Pt, and can change which is lowest."], "caution": "Some of these results are doubtful; see the notes after them.", "structure": {"cell": {"a": 3.908, "b": 11.779, "c": 3.912}, "sites": [["Pd", "2a", 0, 0, 0], ["Pd", "4i", 0, 0.3339, 0], ["Pd", "4j", 0, 0.1669, 0.5], ["Pt", "2c", 0.5, 0, 0.5]], "relaxed_in": "r²SCAN", "starting_structure": "a calculated one from the Alexandria database"}, "values": {"magnetic_order": "ferromagnetic", "kind_of_order_is_decided_in_this_method": true, "net_moment_μB_per_formula_unit": 2.17, "magnetisation_T": 0.28, "site_moments_μB": {"Pd1": 0.31, "Pd2": 0.4, "Pd3": 0.37, "Pt": 0.43}, "spin_polarisation_at_fermi_level_percent": -46, "with_spin_orbit": {"sizes_of_spin_moments_μB": {"Pd": 0.32, "Pt": 0.35}, "net_spin_moment_μB_per_formula_unit": 1.83}, "without_it_on_the_same_k_points": {"sizes_of_spin_moments_μB": {"Pd": 0.39, "Pt": 0.46}, "net_spin_moment_μB_per_formula_unit": 2.31}, "list_of_orders": [{"order": "parallel spins", "energy_meV_per_magnetic_atom": 0}, {"order": "no moments", "energy_meV_per_magnetic_atom": 8.3}]}, "ground_state": {"method": "r²SCAN", "program": "dft", "energy_above_hull_meV_per_atom": 4}, "notes_on_the_results": {"notes": ["By their coarse meshes of k-points, the list's energies can be several meV off.", "The polarisation is averaged over about 0.1 eV, and is negative since it favours the minority spin.", "DFT often gives a metal weak moments that the real one lacks, so this one's may not be real.", "This is the lowest state found from 30 collinear starts. The list's distances and energies, per Pd or Pt atom, are from rougher runs with fewer k-points, on the structure relaxed from parallel spins. With the two compared states relaxed and with the full k-points, the best other state lies 5.8 meV per Pd or Pt atom higher."]}}